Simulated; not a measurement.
{"formula": "ZnInMoO4", "space_group": "Imma", "property": "magnetic ordering temperature, exchange couplings and magnons", "method": {"name": "r²SCAN linear response, with a classical Monte Carlo", "program": "The DFT code and UppASD 6.0.2"}, "notes": ["These values belong to the calculated collinear order, which may well not be the real one, and another order would have others.", "The spins are turned slightly, with all the electrons free to relax, and the energy is mapped on E = −Σ J e·e over pairs of unit vectors, so a positive J favours parallel spins.", "The response leaves out the U with which the crystal was relaxed.", "The model leaves out anisotropy, which can hold a collinear order against a small gain.", "The Curie–Weiss temperature is much rougher than an ordering temperature, and can have the wrong sign where couplings compete.", "A coupling's neighbours are the number of such pairs that an atom of its first site has, on average.", "With the same couplings, quantum spins S would have mean-field and Curie–Weiss temperatures (S + 1)/S times as large as these classical ones.", "The remaining notes are on the crystal's structure and ground state.", "The gap in r²SCAN+U may be too narrow, but a U on Mo or W can also open a gap in a crystal that is really a metal.", "r²SCAN+U can choose the wrong magnetic order, or give one to a crystal that really has none."], "caution": "The crystal's structure or ground state is in some doubt; see the notes after the results.", "values": {"neel_temperature_K": null, "mean_field_temperature_K": 742, "curie_weiss_temperature_K": -626, "model_keeps_the_order": false, "magnon_bandwidth_meV": null, "mean_spins_with_what_they_induce_μB": {"Mo": 2.73}, "chief_couplings": [{"pair": "Mo–Mo", "distance_Å": 3.05, "neighbours": 2, "spins": "opposed", "J_meV": -85.2}, {"pair": "Mo–Mo", "distance_Å": 6.09, "neighbours": 2, "spins": "parallel", "J_meV": 8.4}, {"pair": "Mo–Mo", "distance_Å": 6.28, "neighbours": 8, "spins": "half opposed", "J_meV": -0.5}]}, "structure": {"cell": {"a": 6.348, "b": 6.091, "c": 8.958}, "sites": [["Zn", "4e", 0, 0.25, 0.6232], ["In", "4c", 0.25, 0.25, 0.25], ["Mo", "4a", 0, 0, 0], ["O", "8h", 0, 0.0087, 0.2392], ["O", "8i", 0.2399, 0.25, 0.006]], "relaxed_in": "r²SCAN+U (U = 2.7 eV on Mo)", "starting_structure": "a calculated one from the Alexandria database"}, "ground_state": {"method": "r²SCAN+U", "program": "dft", "energy_above_hull_meV_per_atom": 26, "magnetic_order": "antiferromagnetic"}, "notes_on_the_results": {"notes": ["In this calculation it is an insulator.", "All of one atom's couplings add up to: Mo +191 meV. In such a sum each counts as positive where it favours this order. The model fades them out between 7 and 14 Å, and each sum is of the faded ones, though the chief couplings are given whole. In the model, parallel spins lie 177 meV per spin above this order, with the structure held.", "Cooling periodic samples in UppASD finds nothing that counts as another order, but minimising the model's energy in our own scripts finds a coplanar state, such as a spiral, 0.10 meV per spin below this order. That gain is 0.1% of that state's energy. In that state the Mo–Mo pairs at 6.28 Å that are parallel in this order have a mean cosine of −0.29, and the Mo–Mo pairs at 6.28 Å that are opposed in this order have a mean cosine of −0.29.", "In a classical Monte Carlo (UppASD) a sample that wasn't shaped for the lower state orders at 81 K, against 742 K in mean field. Since that state isn't the collinear order that was calculated, only the mean-field figure, which is nearly the same for both, is given as a value. Its couplings of over a twentieth of the strongest join the spins only into chains. The Monte Carlo's figure then rests on what little holds the order together, and on the shape of the sample that was simulated, so it isn't given as a value. Whether and where the real crystal orders would also depend on quantum fluctuations and on the anisotropy, which is left out.", "The response is on a k-mesh of 100 points, with a smearing of 0.05 eV.", "The remaining notes are on the crystal's structure and ground state.", "A U works against bonds between atoms of Mo or W, and favours moments in their place. In this crystal, atoms of Mo or W have moments, and their polyhedra share edges or faces. Not all such neighbours really bond. But if these do, their moments, their couplings and the gap may be false, and a form with shorter bonds may be more stable. An oxide may also seem much more stable than it is: of 36 with such moments, the U lowered the energy above the hull in 28, and by over 100 meV per atom in 11."]}, "run_times": {"this_property": ["r²SCAN single point (28 atoms, 64 k-points, spin-polarised, light settings): 9 s on 16 vCPUs (AMD EPYC).", "r²SCAN single point with exchange couplings (28 atoms, 100 k-points, spin-polarised): 26 min on 16 vCPUs (Intel Xeon).", "UppASD, classical Heisenberg Monte Carlo temperature scan with the model's ground state and spin waves (4 spins and 268 couplings per cell, supercells of some thousands of spins): 5.8 min on 2 vCPUs (AMD EPYC).", "Together these used 7.1 vCPU-hours."]}}